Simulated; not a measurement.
{"formula": "La2Sn2O7", "space_group": "Fd-3m", "property": "spin–orbit splittings at the band edges", "method": {"name": "r²SCAN with spin–orbit coupling", "program": "dft", "known_error": "In our tests on 11 semiconductors with no atom heavier than tellurium, r²SCAN's split-off energies were typically 5% under the measured ones (in Carrier and Wei, arXiv:cond-mat/0403409), while its gaps are usually too narrow, and its spin splittings have had only one test against measurement (Sakano et al., arXiv:1205.3005)."}, "notes": ["The bands, and so the gap, were made self-consistent with spin–orbit coupling, with no atom moved.", "The crystal has an inversion, which with time reversal keeps every level twofold, so no band's spins are split.", "The remaining notes are on the crystal's structure and ground state.", "The gap in r²SCAN is typically 20 to 30% too narrow, by our tests."], "values": {"r²SCAN_gap_without_the_coupling_eV": 3.52, "r²SCAN_gap_with_the_coupling_eV": 3.51, "valence_top_at": "Γ", "conduction_bottom_at": "Γ", "valence_split_off_energy_eV": 0.019, "valence_spin_splitting_meV": 0, "valence_spin_splitting_coefficient_α_eV_Å": 0, "conduction_spin_splitting_meV": 0, "conduction_spin_splitting_coefficient_α_eV_Å": 0}, "measured": ["Measured: band gap 4.3 eV (pyrochlore).", "Measured: band gap 4.5 eV (pyrochlore).", "Measured: optical gap 3.93 eV (cubic, hydrothermal powder, 13 nm crystallites, from absorption edge, UV-vis diffuse reflectance)."], "structure": {"origin_choice": 2, "cell": {"a": 10.728}, "sites": [["La", "16c", 0, 0, 0], ["Sn", "16d", 0.5, 0.5, 0.5], ["O", "8a", 0.125, 0.125, 0.125], ["O", "48f", 0.4201, 0.125, 0.125]], "relaxed_in": "r²SCAN", "starting_structure": "a calculated one from the Materials Project"}, "ground_state": {"method": "r²SCAN", "program": "dft", "energy_above_hull_meV_per_atom": 0, "magnetic_order": "none"}, "notes_on_the_results": {"notes": ["Without the coupling, the valence edge at Γ is a threefold level. With it, the edge there is twofold, counting spins, and a fourfold level lies 19 meV lower, which is the split-off energy. The coupling has the reverse of its sign in p orbitals, so papers often give this energy a minus sign.", "Without the coupling, the conduction edge isn't a threefold level that lies clear of the other bands, so it gets no split-off energy."]}, "run_times": {"this_property": ["r²SCAN+SOC single point with band energies (22 atoms, 3×3×3 k-mesh, with a search for the band edges): 89 s on 16 vCPUs (Intel Xeon)."]}}